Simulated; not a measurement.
{"formula": "KNaLaBiO5", "space_group": "P4/nmm", "property": "relaxed structure and formation energy", "method": {"name": "r²SCAN", "program": "dft", "known_error": "On oxides and halides in our tests, it missed measured formation enthalpies by 0.07 eV per atom and volumes by 1% on average. Its competing phases and elements may have used any of our builds. Put on one zero, their energies agreed within 0.13 meV per atom in nine of ten, but about one magnetic run in fifty ended in another state."}, "notes": ["A learned potential took the relaxation's first steps, and DFT finished it. No distortion of lower symmetry was looked for, except any that an order of spins or orbitals brings, so the crystal may be unstable against one.", "The values with spin–orbit coupling rest on a further run, with no atom moved. All the others leave it out. In our tests on four compounds of Pb, formation energies lay 0.12 eV per atom below measured enthalpies on average without the coupling, and 0.03 below with it.", "The hull is built from a list of measured and predicted phases of these elements, in the same method. Most of those were relaxed by a learned potential and then loosely by DFT, which in a few left the potential's cell as it was.", "Without spin–orbit coupling, which lowers free atoms of Tl, Pb, Bi and Po, the cohesive energy is too high.", "A label such as O1 counts that element's sites, in the structure's order.", "Our list of phases has no other structure of this formula, so none was compared.", "The gap in r²SCAN is typically 20 to 30% too narrow, by our tests."], "structure": {"origin_choice": 2, "cell": {"a": 5.907, "c": 8.545}, "sites": [["K", "2a", 0.75, 0.25, 0], ["Na", "2c", 0.25, 0.25, 0.2364], ["La", "2b", 0.75, 0.25, 0.5], ["Bi", "2c", 0.25, 0.25, 0.7432], ["O", "2c", 0.25, 0.25, 0.9763], ["O", "8j", 0.0127, 0.0127, 0.6711]], "relaxed_in": "r²SCAN", "before_relaxation": {"source": "a calculated one from the Open Quantum Materials Database", "space_group": "P4/nmm", "origin_choice": 2, "cell": {"a": 5.866, "c": 8.416}, "sites": [["K", "2a", 0.75, 0.25, 0], ["Na", "2c", 0.25, 0.25, 0.2403], ["La", "2b", 0.75, 0.25, 0.5], ["Bi", "2c", 0.25, 0.25, 0.746], ["O", "2c", 0.25, 0.25, 0.9833], ["O", "8j", 0.0102, 0.0102, 0.6718]]}}, "values": {"formation_energy_eV_per_atom": -2.05, "energy_above_hull_meV_per_atom": 22, "cohesive_energy_eV_per_atom": 4.53, "band_gap_eV": 1.83, "gap_is_direct": false, "least_direct_gap_eV": 1.89, "density_g_per_cm3": 5.46, "volume_Å3_per_atom": 16.56, "magnetic_order": "none", "formation_energy_with_spin_orbit_eV_per_atom": -2.004, "band_gap_with_spin_orbit_eV": 1.86, "least_direct_gap_with_spin_orbit_eV": 1.91, "dimensions_of_bonding": 3, "is_polar": false, "nearest_neighbours_Å": {"Bi–O": 1.99, "Na–O": 2.22, "La–O": 2.55, "K–O": 2.96}, "neighbours": {"K": "12 O (4 at 2.96 and 8 at 3.50 Å) [distorted KO₁₂ cuboctahedron]", "Na": "5 O (1 at 2.22 and 4 at 2.33 Å) [NaO₅ square pyramid]", "La": "8 O at 2.55 Å [LaO₈ cube]", "Bi": "5 O (1 at 1.99 and 4 at 2.08 Å) [BiO₅ square pyramid]", "O1": "1 Bi at 1.99 Å, 1 Na at 2.22 Å and 4 K at 2.96 Å", "O2": "1 Bi at 2.08 Å, 1 Na at 2.33 Å, 2 La at 2.55 Å and 2 K at 3.50 Å"}, "shortest_distances_of_other_pairs_Å": {"K–Na": 3.58, "La–Bi": 3.61, "K–Bi": 3.68, "Na–La": 3.71}, "lowest_mixture_of_other_formulas": [{"formula": "K2NaBiO4", "space_group": "P2/c", "share_of_atoms": 0.444, "formation_energy_eV_per_atom": -1.468, "structure_is_from": "our own calculations"}, {"formula": "La3BiO7", "space_group": "Cmcm", "share_of_atoms": 0.407, "formation_energy_eV_per_atom": -2.929, "structure_is_from": "Alexandria"}, {"formula": "Na3BiO4", "space_group": "P2/c", "share_of_atoms": 0.148, "formation_energy_eV_per_atom": -1.527, "structure_is_from": "the Materials Project"}], "energy_above_that_mixture_meV_per_atom": 22}, "notes_on_the_results": {"notes": ["Through its 5 O, Na shares edges with 4 La, and corners with 5 Bi. Through its 8 O, La shares edges with 4 Na, 4 La and 4 Bi. Through its 5 O, Bi shares edges with 4 La, and corners with 5 Na. That count leaves out K.", "The formation energy is relative to bcc K, bcc Na, double hcp La, rhombohedral Bi and O₂ molecules.", "No moments survive from a start with parallel spins.", "The band gap is indirect, from X to Γ. The least direct gap lies at Γ."]}, "run_times": {"relaxation_and_ground_state": ["The learned potential PET-MAD, first guess at the structure, which DFT may not use (18 atoms): 11 s on 4 vCPUs (Intel Xeon).", "r²SCAN single point, 3 runs (18 atoms): from 5 s (36 k-points) to 30 s (150 k-points) on 4 vCPUs, summing to 53 s.", "r²SCAN relaxation (18 atoms, 36 k-points, 5 steps): 9 s on 4 vCPUs (AMD EPYC).", "r²SCAN single point with band energies (18 atoms, 36 k-points, bands at 65 k-points): 7 s on 16 vCPUs (Intel Xeon).", "r²SCAN single point with band energies (18 atoms, 36 k-points, bands at 25 k-points): 8 s on 4 vCPUs (AMD EPYC).", "r²SCAN+SOC single point with band energies (18 atoms, 36 k-points, bands at 13 k-points): 11 s on 16 vCPUs (Intel Xeon).", "Together these used 10 vCPU-minutes."]}}